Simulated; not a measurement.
{"formula": "Sr2MgIn3", "space_group": "Cm", "property": "relaxed structure and formation energy", "method": {"name": "r²SCAN", "program": "dft", "known_error": "On alloys and other crystals with few anions or none in our tests, it missed measured formation enthalpies by 0.05 eV per atom and volumes by 1.5% on average. Its competing phases and elements may have used one too. Put on one zero, their energies agreed within 0.13 meV per atom in nine of ten, but about one magnetic run in fifty ended in another state."}, "notes": ["A learned potential took the relaxation's first steps, and DFT finished it. No distortion of lower symmetry was looked for, except any that an order of spins or orbitals brings, so the crystal may be unstable against one.", "The hull is built from a list of measured and predicted phases of these elements, in the same method. Most of those were relaxed by a learned potential and then loosely by DFT, which in a few left the potential's cell as it was.", "The states at the Fermi level are averaged over about 0.1 eV.", "A label such as Sr1 counts that element's sites, in the structure's order.", "The formation energy is relative to fcc Sr (ferromagnetic in r²SCAN, unlike the real metal; the moments lower that metal by about 8 meV per Sr atom), hcp Mg and tetragonal In."], "structure": {"cell": {"a": 11.841, "b": 5.043, "c": 8.198, "beta": 132.47}, "sites": [["Sr", "2a", 0, 0, 0], ["Sr", "2a", 0.089, 0, 0.594], ["Mg", "2a", 0.3773, 0, 0.1987], ["In", "2a", 0.3856, 0, 0.5851], ["In", "2a", 0.7034, 0, 0.3964], ["In", "2a", 0.7086, 0, 0.0107]], "relaxed_in": "r²SCAN", "before_relaxation": {"source": "a guess, made by putting other elements into another crystal's structure, and relaxing or resizing it with learned potentials", "space_group": "Cm", "cell": {"a": 11.834, "b": 5.058, "c": 8.179, "beta": 132.54}, "sites": [["Sr", "2a", 0, 0, 0], ["Sr", "2a", 0.0889, 0, 0.5955], ["Mg", "2a", 0.3774, 0, 0.199], ["In", "2a", 0.3852, 0, 0.5857], ["In", "2a", 0.7049, 0, 0.3972], ["In", "2a", 0.7106, 0, 0.0147]]}}, "values": {"formation_energy_eV_per_atom": -0.517, "energy_above_hull_meV_per_atom": 7, "cohesive_energy_eV_per_atom": 2.6, "band_gap_eV": 0.0, "states_at_fermi_level_per_eV_per_atom": 0.36, "unenhanced_sommerfeld_coefficient_mJ_per_K2_per_mol_of_atoms": 0.84, "density_g_per_cm3": 5.0, "volume_Å3_per_atom": 30.09, "magnetic_order": "none", "dimensions_of_bonding": 3, "is_polar": true, "nearest_neighbours_Å": {"Mg–In": 2.93, "In–In": 2.96, "Sr–In": 3.45}, "neighbours": {"Sr1": "9 In at 3.49 to 3.78 Å, 3 Mg (1 at 3.58 and 2 at 3.78 Å) and 4 Sr (1 at 4.11, 1 at 4.23 and 2 at 4.39 Å)", "Sr2": "9 In at 3.45 to 3.75 Å, 3 Mg (2 at 3.49 and 1 at 3.66 Å) and 4 Sr (1 at 4.11, 1 at 4.23 and 2 at 4.39 Å)", "Mg": "4 In (2 at 2.93, 1 at 3.01 and 1 at 3.10 Å) and 6 Sr at 3.49 to 3.78 Å", "In1": "3 In (1 at 2.96 and 2 at 2.98 Å), 1 Mg at 3.10 Å and 6 Sr at 3.45 to 3.78 Å", "In2": "3 In (2 at 2.98 and 1 at 3.20 Å), 1 Mg at 3.01 Å and 6 Sr at 3.49 to 3.71 Å", "In3": "2 Mg at 2.93 Å, 2 In at 2.96 and 3.20 Å and 6 Sr at 3.49 to 3.75 Å"}, "lowest_mixture_of_other_formulas": [{"formula": "SrIn2", "space_group": "P6_3/mmc", "share_of_atoms": 0.5, "formation_energy_eV_per_atom": -0.621, "structure_is_from": "the Materials Project"}, {"formula": "SrMgIn", "space_group": "P4/nmm", "share_of_atoms": 0.5, "formation_energy_eV_per_atom": -0.428, "structure_is_by_analogy": true}], "energy_above_that_mixture_meV_per_atom": 7}, "notes_on_the_results": {"notes": ["Learned potentials relaxed some other structures of this formula and put them higher, and DFT didn't calculate them, so one may still be lower. The nearest is in space group Fmmm, and is estimated to lie about 35 meV per atom higher.", "The relaxed crystal is itself among the listed phases, one built by analogy with a form of Sr₂AgIn₃.", "No moments survive from a start with parallel spins."]}, "run_times": {"relaxation_and_ground_state": ["The learned potential PET-MAD, first guess at the structure, which DFT may not use (6 atoms): 17 s on 4 vCPUs (Intel Xeon).", "r²SCAN single point, 4 runs (6 atoms): from 14 s (180 k-points, light settings) to 37 s (500 k-points) on 4 vCPUs (AMD EPYC), summing to 93 s.", "r²SCAN relaxation (6 atoms, 240 k-points, 4 steps): 11 s on 16 vCPUs (AMD EPYC).", "r²SCAN single point with band energies (6 atoms, 256 k-points, bands at 362 k-points): 19 s on 16 vCPUs (Intel Xeon).", "Together these used 15 vCPU-minutes."]}}